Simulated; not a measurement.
{"formula": "Ba4In6O13", "space_group": "Iba2", "property": "core-level shift in X-ray photoemission", "of": {"line": "Ba 3d", "reference": "barium, in space group 229"}, "method": {"name": "r²SCAN without spin–orbit coupling, with a core electron taken out of one atom in a supercell of 138 atoms, and the valence electrons relaxed (ΔSCF). Our own script subtracts the reference crystal's result", "program": "VASP 6.6.1, with our DFT code and pydefect 0.10.1 for a charged supercell's images", "known_error": "In our tests on 16 lines of oxides with a gap, 11 shifts were 0.4 to 1.5 eV above the measured ones, by 1.1 on average, and the others, which were Ti's and those of the narrow-gap Bi₂O₂Se, were up to 0.8 below them."}, "notes": ["The hole leaves the supercell charged. The screening part includes a correction of +0.36 eV for its periodic images, with the electrons' permittivity of 4.3 to 4.5 that our DFT code gives in r²SCAN.", "Counted from the valence band's top, as the known error's measurements of such crystals are too, a shift tells as much of that top as of the atom's charge. Counted from the Fermi level, as most spectra are, the line would lie higher by up to that top's real distance from the conduction band. The top is r²SCAN's, whose error differs between kinds of state, so a small shift between two crystals with unlike tops may be the functional's.", "The sites of Ba are numbered as the structure lists them, and a value without a site is the mean over its atoms.", "A positive shift is a higher binding energy than the reference's. The initial-state part is from the level's depth in the ground state, and the screening part is positive where the hole is screened less well than in the reference. Satellites, vibrations and surfaces are left out.", "The level's depth is from the crystal's own cell, and the screening part from two runs of the supercell with the same settings, with the hole and without. There the hole's atom is a species of its own, and the others may have softer PAW files.", "The reference was calculated at its measured structure.", "The remaining notes are on the crystal's structure and ground state.", "The gap of an oxide of Zn, Cd, In or tetravalent Sn in r²SCAN is often half the real one."], "values": {"binding_energy_from_the_valence_band_top_eV": 778.65, "binding_energy_shift_eV": -1.85, "initial_state_part_eV": -3.67, "screening_part_eV": 1.81, "binding_energy_from_the_valence_band_top_by_site_eV": {"Ba1": 778.45, "Ba2": 778.84}, "binding_energy_shift_by_site_eV": {"Ba1": -2.05, "Ba2": -1.66}, "initial_state_part_by_site_eV": {"Ba1": -3.86, "Ba2": -3.48}, "screening_part_by_site_eV": {"Ba1": 1.81, "Ba2": 1.82}, "counted_from": "the valence band's top", "reference_counted_from": "the Fermi level"}, "structure": {"cell": {"a": 11.88, "b": 21.009, "c": 5.822}, "sites": [["Ba", "8c", 0.1234, 0.3362, 0], ["Ba", "8c", 0.1313, 0.1559, 0.007], ["In", "8c", 0.1061, 0.4523, 0.5023], ["In", "8c", 0.124, 0.2471, 0.5014], ["In", "8c", 0.1284, 0.0368, 0.5635], ["O", "4a", 0, 0, 0.2895], ["O", "8c", 0.0035, 0.2404, 0.7581], ["O", "8c", 0.0774, 0.4545, 0.8696], ["O", "8c", 0.117, 0.3547, 0.4813], ["O", "8c", 0.1322, 0.1319, 0.4981], ["O", "8c", 0.2195, 0.0351, 0.8968], ["O", "8c", 0.2492, 0.2472, 0.2497]], "relaxed_in": "r²SCAN", "starting_structure": "a calculated one from the Materials Project"}, "ground_state": {"method": "r²SCAN", "program": "our DFT code", "energy_above_hull_meV_per_atom": 32, "magnetic_order": "none"}, "run_times": {"this_property": ["Our DFT code, r²SCAN DFPT permittivity and Born charges with their ground state (46 atoms, 48 k-points, 192-point k-mesh for the density and further k-points of its own for the field's response): 11 min on 16 vCPUs (AMD EPYC).", "pydefect, image-charge correction: 2 s on 4 vCPUs (AMD EPYC).", "Its runs, timed or not, include those on its reference."]}}